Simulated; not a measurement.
{"film": "amorphous In–Ga–Zn oxide (In:Ga:Zn = 2:2:1)", "defect": "one added H", "method": "Plane-wave PAW DFT in VASP 6.6.1, with the potentials In_d, Ga_d_GW, Zn, O and H, at 450 eV, in a periodic amorphous cell of about 72 metal atoms, made self-consistent at the one k-point (¼, ¼, ¼). Each run begins with a rough one in PBEsol, which in a charged cell gives a BRMIX warning, as it starts from neutral atoms. Every run is a single point at a structure that r²SCAN relaxed in our DFT code, in a cell that a learned potential had quenched. A defect's structure is a minimum from a search about one site. It needn't be the lowest there, nor its charge the stable one. The cell has one defect for about 100 O, and a uniform background cancels any charge. Its O are matched to the perfect film's by the least movement, which also names any vacant site, and a distance from the defect is from the nearest of that site and its H. r²SCAN and LAK are meta-GGAs, and HSE06 is a screened hybrid. A shift is a core electron's binding energy, as XPS sees it, less its element's mean in the perfect cell. An initial-state shift has no hole, and is that of the depth of r²SCAN's 1s level, for the metals too. A shift with the hole comes from the cost in total energy of taking an electron from one atom's O 1s, In 3d, Ga 2p or Zn 2p shell and out of the cell, while the valence electrons relax, without spin, and the atoms and the other core electrons are held. That cost less the 1s level's depth is set against its mean over eight O, or two atoms of that metal, drawn at random from the perfect cell, and the difference is added to the initial-state shift. A defect's cell is aligned with the perfect one on the levels of the half of the atoms that lie furthest from the defect. The atoms described are any hydroxyl's O, the nearest metal to any H on metal and, where electrons are trapped, the nearby metal or pair of metals whose spheres gain most s electrons in r²SCAN. Beside an H, those must also match the metals that hold the electrons in our DFT code. If that leaves no O or no metal, the most changed one is added, which is that within 4 Å whose 1s level the defect moves most, up or down. In, Ga and Zn count as bonded to O within 2.65, 2.35 and 2.5 Å, and to H within 2.45, 2.2 and 2.25, and H to O within 1.3.", "film's_making": "The film is modelled by 8 cubic, periodic and stoichiometric cells of 168 atoms, with no surface and no hydrogen of their own. A learned potential cooled each from a melt, at 10 K/ps from 1,900 to 700 K, at no pressure. r²SCAN relaxed the cells to zero pressure, though a cube keeps a shear stress of about 1 GPa, and aged them: it put a vacancy (neutral, and +2) or a proton at each O, or a hydride beside each metal atom, relaxed, undid that and relaxed again, and kept any form that was over 0.04 eV lower with no O–O or metal–metal bond. A wider search can still find lower ones. A sputtered or ALD film isn't made so, and its structure may differ.", "known_errors": "An initial-state shift can have the wrong sign beside a defect: in our first 450 or so defects, r²SCAN's hole added 0.4 to 1.0 eV at a hydroxyl, and took 0.3 to 1.0 eV from a metal with trapped electrons, 0.2 ± 0.1 from a hydride's metal and 0.1 ± 0.2 from an O beside a vacancy. Beside a charged defect that was alone, with no free carriers, the shifts would be roughly 0.2 eV higher for each positive charge and lower for each negative one, which can be 100% of them, and that isn't added. The few drawn atoms leave the zero of the shifts with a hole unsure by about 0.04 eV, or 8% of a shift of 0.5 eV. In five defects' cells, a cutoff of 600 eV or four k-points moved r²SCAN's shifts by at most 0.01 eV, or 2% of their mean size. Between gases, such shifts were within about 5% of those of PySCF with all electrons, though each metal had only two or three gases. No larger cell was tried, and no second code has repeated a film.", "lab_check": "Against hydroxyls' measured O 1s shifts in eight crystalline hydroxides and oxyhydroxides, r²SCAN's were 14% (0.16 eV) off on average, mostly too small, which passes our bar of 25%. LAK's and HSE06's were 12% off. In amorphous InGaZnO₄, ZnGa₂O₄ and ZnAl₂O₄, seven separations of O 1s from a metal's line, less the same in that metal's own oxide, were 92% (0.23 eV) off in r²SCAN, which misses that bar, though the sources themselves scatter by 0.1 to 0.3 eV. The shifts of metal–metal bonds in GaSe and InSe had the right sign and were 33% too small, but are too few for a test. No shift at a vacancy or a hydride was checked.", "series": "XPS shifts: added H atoms in amorphous In–Ga–Zn oxide (In:Ga:Zn = 2:2:1)", "cell": {"name": "cell 3, site 164", "atoms_with_no_defect": "In28 Ga28 Zn14 O98", "side_Å": 12.84, "film's_density_g/cm³": 5.88}, "charge": "−1", "hydrogen_is": "H on metal", "atoms_within_4_Å_of_the_defect_or_described_below,_by_their_numbers_in_this_cell,_xyz_in_Å": "H 168: 0.00 0.00 0.00; In 12: 0.80 -1.43 0.79; In 11: -1.61 -0.48 -1.19; O 122: -2.40 -0.18 0.79; O 167: 2.33 -0.95 -0.74; O 135: -1.05 -2.45 -0.01; O 148: 1.99 1.58 0.95; O 164: -1.19 1.35 -2.20; O 75: -0.66 -1.68 2.56; O 87: -0.48 -1.73 -2.57; Ga 54: -2.39 -1.98 1.22; O 102: -0.51 1.57 2.98; Zn 64: -1.90 2.72 -0.90; O 145: 2.24 -1.24 2.34; O 138: -0.43 3.48 0.01; In 17: 1.69 -2.46 -1.96; In 5: 0.72 3.00 1.81; Ga 40: 2.94 0.48 2.04; Zn 69: 0.37 1.72 -3.23; Ga 42: -0.65 -0.14 3.66; O 113: 1.42 -3.50 0.36; In 18: 2.84 2.71 -0.64", "about_this_form": ["This form came from a search for H on metal, which usually isn't the lowest at this charge: in r²SCAN a hydroxyl beside a metal–metal bond is often lower."], "atoms": [{"line": "O 1s of atom 167", "is": "the most changed O within 4 Å", "neighbours_(and_how_many_O_each_metal_has)": "Zn at 1.96 Å (4 O), In at 2.04 Å (6 O), In at 2.23 Å (5 O)", "from_the_defect_Å": 2.63, "in_the_perfect_film": "In at 2.06 Å (5 O), Zn at 2.11 Å (4 O), In at 2.13 Å (5 O)", "moved_from_there_Å": 0.18, "initial-state_shift_in_r²SCAN_eV": -0.75, "of_which_the_change_from_the_perfect_film_eV": -0.66, "shift_with_the_hole_eV": {"r²SCAN": -0.94, "LAK": -0.95, "HSE06": -0.98}}, {"line": "In 3d of atom 12", "is": "the nearest metal to an H on metal", "neighbours": "O at 2.13, 2.21, 2.23, 2.26 and 2.31 Å; H at 1.82 Å; nearest metal In at 3.06 Å", "from_the_defect_Å": 1.82, "in_the_perfect_film": "O at 2.06, 2.12, 2.13, 2.13 and 2.26 Å; nearest metal In at 3.09 Å", "moved_from_there_Å": 0.24, "initial-state_shift_in_r²SCAN_eV": -0.04, "of_which_the_change_from_the_perfect_film_eV": -0.36, "shift_with_the_hole_eV": {"r²SCAN": -0.21, "LAK": -0.23, "HSE06": -0.22}}], "other_atoms_within_4_Å": {"columns": "the atom (and its neighbours), its distance from the defect in Å, its initial-state shift in r²SCAN, and the change in that from the perfect film, in eV", "rows": ["In 11 (5 O and 1 H, was 6 O) 2.06 -0.08 -0.09", "O 122 (In2Ga) 2.54 -0.69 -0.19", "O 135 (In3Ga) 2.67 -0.51 -0.59", "O 148 (In2Ga) 2.71 0.07 -0.22", "O 164 (InZn2) 2.84 -0.68 -0.07", "O 75 (In2Ga2) 3.13 0.25 -0.32", "O 87 (In3Ga) 3.14 0.09 -0.14", "Ga 54 (5 O) 3.34 -0.33 -0.35", "O 102 (In2Ga) 3.40 -0.25 -0.02", "Zn 64 (3 O) 3.44 -0.03 -0.14", "O 145 (In2Ga2) 3.47 0.34 -0.23", "O 138 (InGaZn) 3.51 -0.51 -0.06", "In 17 (6 O, was 5 O) 3.57 -0.10 -0.23", "In 5 (6 O) 3.58 0.24 -0.02", "Ga 40 (4 O) 3.61 0.02 -0.11", "Zn 69 (4 O) 3.67 -0.12 -0.02", "Ga 42 (4 O) 3.72 -0.09 -0.06", "O 113 (In3Ga, was In2Ga) 3.80 0.02 -0.07", "In 18 (5 O, was 4 O) 3.98 -0.13 -0.16"]}, "initial-state_shifts_in_r²SCAN_of_the_cell's_98_O": {"mean_change_from_the_perfect_film_of_the_11_within_4_Å_eV": -0.23, "greatest_eV": {"here": 1.01, "at_the_same_sites_in_the_perfect_film": 0.97}, "number_over_+0.8_eV": {"here": 1, "at_the_same_sites_in_the_perfect_film": 1}}, "rough_addition_to_the_shifts_beside_the_defect_if_it_were_alone,_with_no_background_or_free_carriers,_as_a_point_charge_in_the_film's_calculated_static_permittivity_eV": -0.21, "mean_seconds_for_one_hole_on_16_vCPUs,_with_the_last_two_starting_from_r²SCAN's_orbitals": {"the start in PBEsol": 196, "r²SCAN": 300, "LAK": 402, "HSE06": 2422}, "run_times": ["r²SCAN ground state, with core levels and field gradients, in VASP, 2 runs (168 to 169 atoms): 505 to 775 s each on 16 vCPUs (AMD EPYC).", "single points with a core hole in r²SCAN, then LAK, then HSE06, in VASP, 2 runs (169 atoms): 3,266 to 3,376 s each on 16 vCPUs (AMD EPYC, Intel Xeon).", "LAK ground state, with core levels and field gradients, in VASP (169 atoms): 958 s on 16 vCPUs (AMD EPYC).", "HSE06 ground state, with core levels and field gradients, in VASP (169 atoms): 3,543 s on 16 vCPUs (AMD EPYC)."]}